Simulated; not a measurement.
{"formula": "Na3Bi2USe6", "space_group": "C2/m", "property": "electric field gradients and quadrupole couplings", "method": {"name": "r²SCAN+rVV10", "program": "dft", "known_error": "In our tests on 74 crystals, none a known magnet or with a U, 83 quadrupole couplings lay typically 10% from the measured ones, but small ones can be far off, and in four salts with nearly degenerate d orbitals Fe's Mössbauer splittings were mostly 1.6 to 3 times too large."}, "notes": ["The gradients are for atoms at rest. Vzz is the tensor's principal value of largest size. A coupling is the size of eQVzz/h, for the isotope's tabulated quadrupole moment Q (Stone, IAEA, INDC(NDS)-0833, 2021, and for Bi arXiv:2503.19488). A site's number counts its element's sites in the structure's order. The gradients are calculated with harder PAW data than usual, which can change the gradients at elements other than Bi by about a tenth.", "Spin–orbit coupling is left out, which can move the gradients at and beside Bi and U. In our tests it moved some heavy elements' by next to nothing, and Bi's in Bi₂Se₃ by over half.", "The gradients are those of the magnetic state, whose order, uneven filling of the orbitals or slight distortion can give a site a gradient or an asymmetry that the structure's symmetry forbids. Where it makes a site's atoms differ, the largest is given. An NQR line leaves out the hyperfine field of that order, which would split it.", "The remaining notes are on the crystal's structure and ground state.", "A partly filled 5f shell has several states in r²SCAN, and a calculation can end in one that is up to 0.1 eV per atom above the lowest, with another gap and another ranking of the magnetic orders.", "The ground state's moments on uranium are the spins alone, without the orbital moments that spin–orbit coupling brings. The real moments on uranium, and their order, may be quite different, or they may vanish.", "r²SCAN puts the filled 5f levels of uranium too high and the empty ones too low, so the real gap may be much wider than r²SCAN's.", "With spin–orbit coupling a gap in r²SCAN+rVV10 is usually too narrow, so it needn't be nearer the real one than the gap without.", "r²SCAN+rVV10 can choose the wrong magnetic order, or give one to a crystal that really has none."], "values": {"sites": {"Na1": {"Vzz_1e21_V_per_m2": -0.19, "asymmetry": 0.44, "isotope": "23Na", "quadrupole_coupling_size_MHz": 0.478, "highest_NQR_line_MHz": 0.247}, "Na2": {"Vzz_1e21_V_per_m2": 0.1, "asymmetry": 0.59, "isotope": "23Na", "quadrupole_coupling_size_MHz": 0.251, "highest_NQR_line_MHz": 0.132}, "Bi": {"Vzz_1e21_V_per_m2": -7.65, "asymmetry": 0.03, "Vzz_axis": "at 55° to its shortest bond (to Se)", "isotope": "209Bi", "quadrupole_coupling_size_MHz": 78.1, "highest_NQR_line_MHz": 13.0}, "U": {"Vzz_1e21_V_per_m2": null}, "Se1": {"Vzz_1e21_V_per_m2": -14.7, "asymmetry": 0.04}, "Se2": {"Vzz_1e21_V_per_m2": -14.7, "asymmetry": 0.0}}}, "structure": {"cell": {"a": 7.306, "b": 12.655, "c": 7.322, "beta": 109.39}, "sites": [["Na", "2a", 0, 0, 0], ["Na", "4g", 0, 0.3296, 0], ["Bi", "4h", 0, 0.1663, 0.5], ["U", "2d", 0, 0.5, 0.5], ["Se", "4i", 0.2471, 0, 0.7425], ["Se", "8j", 0.2469, 0.3331, 0.7407]], "relaxed_in": "r²SCAN+rVV10", "starting_structure": "a calculated one from the Alexandria database"}, "ground_state": {"method": "r²SCAN+rVV10", "program": "dft", "energy_above_hull_meV_per_atom": 17, "magnetic_order": "antiferromagnetic"}, "notes_on_the_results": {"notes": ["In 10²¹ V/m², Vzz comes out as +1.36 (asymmetry 0.79) at U. That isn't given as a value, since the f shell may be partly filled, and this calculation can't be relied on for which of its orbitals are filled.", "By Löwdin's projections, Bi's p orbital along the axis of Vzz holds 0.78 electrons, and the two across it 0.74 each on average. These counts move charge from anions to cations, so they compare only between sites with like neighbours, and to about 0.03 electron. In our tests an imbalance of under 0.2 electron followed the gradient poorly."]}, "run_times": {"this_property": ["r²SCAN+rVV10 single point with electric field gradients (24 atoms, 60 k-points, spin-polarised, 800 eV cutoff): 12 min on 16 vCPUs (Intel Xeon).", "r²SCAN+rVV10 single point (24 atoms, 60 k-points, spin-polarised): 4.0 min on 16 vCPUs (Intel Xeon).", "Together these used 4.1 vCPU-hours."]}}